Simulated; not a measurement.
{"formula": "YAuGe", "space_group": "P6_3mc", "property": "sound speeds, the Debye temperature, and rough estimates of the thermal conductivity", "method": {"name": "Christoffel's equation for sound, starting from the crystal as relaxed in r²SCAN", "program": "dft", "run_in": "r²SCAN", "by_quantity": ["Debye temperature, longitudinal speed of sound, transverse speed of sound: r²SCAN, from the elastic constants"], "in_general": "The elastic constants, from strained cells in the ground state's own method, give the speeds and the Debye temperature. Cahill's model gives the conductivity of a glass, and Slack's formula a rough one for the crystal, with no scattering calculated and the anharmonicity guessed from Poisson's ratio. In our test on 51 measured crystals, with r²SCAN's elastic constants, Slack's was typically off by a factor of 2.6, either way. The ground state's own program gives the stresses. Our own scripts fit the elastic constants to them, and apply the published formulas."}, "values": {"longitudinal_sound_speed_of_a_polycrystal_in_km/s": 4.18, "shear_sound_speed_of_a_polycrystal_in_km/s": 2.28, "Debye_mean_of_the_sound_speeds_in_km/s": 2.53, "highest_sound_speed_in_any_direction_in_km/s": 4.45, "lowest_sound_speed_in_any_direction_in_km/s": 2.0, "acoustic_impedance_of_a_polycrystal_in_MRayl": 39.7, "Debye_temperature_from_the_elastic_constants_in_K": 273, "least_lattice_thermal_conductivity_at_300_K_by_Cahill's_model_in_W/(m_K)": 0.6, "lattice_thermal_conductivity_at_300_K_by_Slack's_formula_in_W/(m_K)": null}, "structure": {"cell": {"a": 4.422, "c": 7.414}, "sites": [["Y", "2a", 0, 0, 0], ["Au", "2b", "1/3", "2/3", 0.2163], ["Ge", "2b", "1/3", "2/3", 0.7914]], "relaxed_in": "r²SCAN", "starting_structure": "a measured one from the Crystallography Open Database"}, "notes_on_the_results": {"notes": ["Sound, from the elastic constants by the DFT code's r²SCAN: in a polycrystal 4.18 km/s lengthwise and 2.28 in shear, from a bulk modulus of 101 GPa, a shear modulus of 49.1 GPa and a density of 9.48 g/cm³. Its acoustic impedance is 39.7 MRayl.", "The three waves' speeds in km/s are 4.45, 2.49 and 2.24 along a; 3.45, 2.49 and 2.49 along c. Over all directions they range from 2.00 to 4.45.", "Debye temperature: 273 K, from a mean speed of 2.53 km/s, which is over the single crystal's directions and weights the slowest waves most.", "Cahill's model gives 0.60 W/(m K) at 300 K for the conductivity that its lattice would have as a glass, which is roughly the least that it could have.", "In r²SCAN it is a metal, whose electrons carry and scatter heat, so Slack's estimate is left out."]}, "run_times": {"this_calculation": ["r²SCAN relaxation in a fixed cell for the elastic constants, 4 runs (6 atoms, 2,025 k-points): from 28 s (4 steps) to 3.9 min (6 steps) on 16 vCPUs (AMD EPYC), summing to 7.6 min."]}}